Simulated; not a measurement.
{"formula": "Mg6Ir2Pd", "space_group": "P-3m1", "property": "vacancy", "of": {"defect": "Pd vacancy", "charge": 0}, "method": {"name": "r²SCAN supercell, relaxed in a fixed cell", "program": "dft", "known_error": "In 25 pure metals the vacancy's energy was 0.3 eV from the measured one on average and up to 1.1 eV off; no alloy or metallic compound was checked, and of magnetic compounds only two oxides, whose O vacancies were 0.3 and 0.9 eV too high."}, "notes": ["It is in a supercell of 63 atoms that repeats every 9.6 Å.", "In the compound the chemical potential of Pd is at most its element's, and wherever it is lower, the vacancy costs less by as much.", "The values leave out spin–orbit coupling."], "caution": "Some of these results are doubtful; see the notes after them.", "values": {"formation_energy_with_its_atom_put_in_its_element_eV": 0.96, "the_same_with_no_atom_moved_eV": 1.49, "element_as": "fcc Pd (space group Fm-3m, ferromagnetic in r²SCAN, unlike the real metal; the moments lower that metal by about 10 meV per Pd atom)", "change_of_net_moment_muB": 0.0}, "structure": {"cell": {"a": 4.518, "c": 8.427}, "sites": [["Mg", "2c", 0, 0, 0.3], ["Mg", "2d", "1/3", "2/3", 0.0928], ["Mg", "2d", "1/3", "2/3", 0.4328], ["Ir", "2d", "1/3", "2/3", 0.7561], ["Pd", "1a", 0, 0, 0]], "relaxed_in": "r²SCAN", "starting_structure": "a calculated one from the Alexandria database"}, "ground_state": {"method": "r²SCAN", "program": "dft", "energy_above_hull_meV_per_atom": 24, "magnetic_order": "none"}, "notes_on_the_results": {"notes": ["Relaxing moves the nearest atoms: 8 Mg by between 0.69 Å inwards and 0.08 Å outwards.", "One Mg lies 7.1 Å away, about as far as the supercell reaches, yet its bond to one Mg, which is 4.5 Å from the defect, goes from 2.84 to 2.98 Å. So the distortion may be that of the defect and its copies together, and a lone one's may differ. A learned potential (PET-OMat) gave DFT its first guess, and found no other low minimum by pushing the atoms around this vacancy. From the undistorted crystal, DFT reached the same energy."]}, "run_times": {"this_property": ["The learned potential PET-OMat, relaxations of a supercell with a vacancy (62 atoms, 1 defect position): 20 s on 16 vCPUs (Intel Xeon).", "r²SCAN relaxation in a fixed cell, 3 runs (3×3×3 k-mesh): from 62 s (63 atoms, 5 steps) to 85 s (62 atoms, 4 steps) on 16 vCPUs (Intel Xeon), summing to 3.6 min.", "r²SCAN single point, 7 runs: from 39 s (62 atoms, 3×3×3 k-mesh) to 2.0 min (62 atoms, 3×3×3 k-mesh, spin-polarised) on 16 vCPUs, summing to 8.9 min.", "r²SCAN single point (9 atoms, 189 k-points): 42 s on 4 vCPUs (Intel Xeon).", "Together these used 3.5 vCPU-hours.", "Its runs, timed or not, include those on the perfect crystal, but not any shared ones behind its element's energy."]}}